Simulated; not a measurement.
{"formula": "Ti2VAg", "space_group": "P4/mmm", "property": "relaxed structure and formation energy", "method": {"name": "r²SCAN", "program": "dft", "known_error": "On magnetic metals in our tests, it missed measured formation enthalpies by 0.08 eV per atom and volumes by 2% on average. Its competing phases and elements may have used any of our builds. Put on one zero, their energies agreed within 0.13 meV per atom in nine of ten, but about one magnetic run in fifty ended in another state."}, "notes": ["A learned potential took the relaxation's first steps, and DFT finished it. No distortion of lower symmetry was looked for, except any that an order of spins or orbitals brings, so the crystal may be unstable against one.", "The hull is built from a list of measured and predicted phases of these elements, in the same method. Most of those were relaxed by a learned potential and then loosely by DFT, which in a few left the potential's cell as it was.", "In our tests the cohesive energies of 22 transition metals missed by 0.4 eV per atom on average, and a compound carries its elements' errors in proportion.", "The states at the Fermi level are averaged over about 0.1 eV.", "The formation energy is relative to ω-Ti (lower in r²SCAN than its usual form), bcc V and fcc Ag.", "Our list of phases has no other structure of this formula, so none was compared.", "r²SCAN can give a metal moments that are too large, or that the real one lacks, and can choose the wrong order."], "caution": "Some of these results are doubtful; see the notes after them.", "structure": {"cell": {"a": 3.103, "c": 6.792}, "sites": [["Ti", "2g", 0, 0, 0.2246], ["V", "1c", 0.5, 0.5, 0], ["Ag", "1d", 0.5, 0.5, 0.5]], "relaxed_in": "r²SCAN", "before_relaxation": {"source": "a calculated one from the Alexandria database", "space_group": "P4/mmm", "cell": {"a": 3.061, "c": 6.985}, "sites": [["Ti", "2g", 0, 0, 0.2179], ["V", "1c", 0.5, 0.5, 0], ["Ag", "1d", 0.5, 0.5, 0.5]]}}, "values": {"formation_energy_eV_per_atom": 0.007, "energy_above_hull_meV_per_atom": 43, "cohesive_energy_eV_per_atom": 4.22, "band_gap_eV": 0.0, "states_at_fermi_level_per_eV_per_atom": 0.71, "unenhanced_sommerfeld_coefficient_mJ_per_K2_per_mol_of_atoms": 1.67, "density_g_per_cm3": 6.46, "volume_Å3_per_atom": 16.35, "magnetic_order": "ferromagnetic", "kind_of_order_is_decided_in_this_method": false, "net_moment_μB_per_formula_unit": 1.06, "dimensions_of_bonding": 3, "is_polar": false, "nearest_neighbours_Å": {"Ti–V": 2.67, "Ti–Ag": 2.88}, "neighbours": {"Ti": "4 V at 2.67 Å, 4 Ag at 2.88 Å and 5 Ti (1 at 3.05 and 4 at 3.10 Å)", "V": "8 Ti at 2.67 Å and 4 V at 3.10 Å", "Ag": "8 Ti at 2.88 Å and 4 Ag at 3.10 Å"}, "shortest_distances_of_other_pairs_Å": {"V–Ag": 3.4}, "lowest_mixture_of_other_formulas": [{"formula": "Ti2Ag", "space_group": "I4/mmm", "share_of_atoms": 0.375, "formation_energy_eV_per_atom": -0.043, "structure_is_from": "the Materials Project"}, {"formula": "TiV2", "space_group": "I4/mmm", "share_of_atoms": 0.375, "formation_energy_eV_per_atom": -0.016, "structure_is_from": "Alexandria"}, {"formula": "TiAg", "space_group": "P4/nmm", "share_of_atoms": 0.25, "formation_energy_eV_per_atom": -0.054, "structure_is_from": "the Materials Project"}], "energy_above_that_mixture_meV_per_atom": 43}, "notes_on_the_results": {"notes": ["The magnetic order is undecided, since the lowest states are too close to rank with confidence."]}, "run_times": {"relaxation_and_ground_state": ["The learned potential PET-OMat, first guess at the structure, which DFT may not use (4 atoms): 6 s on 4 vCPUs (AMD EPYC).", "r²SCAN single point, 9 runs: from 6 s (4 atoms, 486 k-points, light settings) to 31 s (8 atoms, 256 k-points, spin-polarised, light settings) on 4 vCPUs (Intel Xeon), summing to 2.2 min.", "r²SCAN single point, 6 runs (spin-polarised): from 8 s (16 atoms, 128 k-points, light settings) to 2.4 min (16 atoms, 864 k-points) on 16 vCPUs, summing to 4.3 min.", "r²SCAN relaxation (4 atoms, 576 k-points, spin-polarised, 8 steps): 27 s on 4 vCPUs (Intel Xeon).", "r²SCAN relaxation, 6 runs (spin-polarised): from 14 s (4 atoms, 3,150 k-points, 7 steps) to 84 s (16 atoms, 144 k-points, 7 steps) on 16 vCPUs, summing to 3.3 min.", "r²SCAN single point with band energies (4 atoms, 3,456 k-points, bands at 288 k-points, spin-polarised): 14 s on 16 vCPUs (Intel Xeon).", "Together these used 2.3 vCPU-hours."]}}